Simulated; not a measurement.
{"formula": "K2(SH)I", "space_group": "P2_1/m", "property": "effective masses", "method": {"name": "r²SCAN+rVV10 without spin–orbit coupling or phonons, as the bare bands' conductivity masses, averaged over each edge's carriers at 300 K", "program": "The DFT code and BoltzTraP2 26.3.1", "known_error": "We have no test on bands as narrow as its holes', whose masses depend strongly on the functional, and whose real carriers often hop as small polarons, while in our tests the electrons' masses of 12 semiconductors were 8% off HSE06's."}, "notes": ["A carrier's mass is the harmonic mean over directions.", "The distance to the next band is the least at one k-point, among the states within 0.1 eV of the edge.", "Spin–orbit coupling on its heavy atoms can change the masses markedly.", "The remaining notes are on the crystal's structure and ground state.", "The gap in r²SCAN+rVV10 is typically 20 to 30% too narrow, by our tests."], "caution": "The crystal's structure or ground state is in some doubt; see the notes after the results.", "structure": {"cell": {"a": 6.817, "b": 4.916, "c": 9.201, "beta": 98.22}, "sites": [["K", "2e", 0.2151, 0.25, 0.3529], ["K", "2e", 0.2635, 0.25, 0.9022], ["H", "2e", 0.6308, 0.25, 0.7569], ["S", "2e", 0.7682, 0.25, 0.8777], ["I", "2e", 0.7205, 0.25, 0.3706]], "relaxed_in": "r²SCAN+rVV10", "starting_structure": "a calculated one, made by putting other elements into a structure from the Materials Project or the Crystallography Open Database and relaxing it with the learned potential PET-OMat"}, "values": {"electron_mass_mₑ": 0.38, "electron_masses_by_direction_mₑ": {"at 6° from [10−1]": 0.37, "along b": 0.38, "at 11° from [101]": 0.39}, "electron_density_of_states_mass_mₑ": 0.37, "effective_density_of_conduction_states_at_300_K_per_cm3": 5.7e+18, "conduction_bottom_at": "Γ", "distance_to_the_next_conduction_band_eV": 0.54, "hole_mass_mₑ": 3.1, "hole_masses_by_direction_mₑ": {"along b": 1.7, "at 24° from [101]": 4.8, "at 7° from [10−1]": 6.0}, "hole_density_of_states_mass_mₑ": 2.9, "effective_density_of_valence_states_at_300_K_per_cm3": 1.2e+20, "valence_top_at": "Γ", "distance_to_the_next_valence_band_eV": 0.01}, "ground_state": {"method": "r²SCAN+rVV10", "program": "dft", "energy_above_hull_meV_per_atom": 5, "magnetic_order": "none"}, "notes_on_the_results": {"notes": ["The remaining notes are on the crystal's structure and ground state.", "The crystal's relaxation moved far from the starting structure."]}, "run_times": {"this_property": ["r²SCAN+rVV10 single point with band energies, 6 runs (10 atoms, 36 k-points): from 4 s (bands at 118 k-points) to 19 s (bands at 320 k-points) on 16 vCPUs, summing to 57 s.", "BoltzTraP2, band interpolation and Boltzmann transport (10 atoms, 5 bands, 369 irreducible k-points): 14 s on 4 vCPUs (AMD EPYC).", "Together these used 16 vCPU-minutes."]}}